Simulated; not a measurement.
{"formula": "NbCr2", "space_group": "Fd-3m", "property": "the elastic constants, and the bulk, shear and Young's moduli", "method": {"name": "small strains, starting from the crystal as relaxed in AM05", "program": "VASP 6.6.1", "run_in": "AM05", "as_run": ["VASP strained the relaxed crystal, in AM05."], "in_general": "The cell is strained slightly along each independent direction, its atoms are relaxed, and the elastic constants are read from the stresses, in the ground state's own method and magnetic order. The moduli are Hill's means for a dense polycrystal at 0 K. They say how a perfect crystal gives at first, and nothing of when it yields or breaks. Our DFT code, VASP or ABINIT gives the forces and stresses, and our own scripts fit the constants to them. Outside our DFT code they also relax the atoms, and they correct VASP's stress for its cutoff."}, "notes": ["VASP strained the relaxed crystal, in AM05."], "values": {"bulk_modulus_in_GPa": 247, "shear_modulus_in_GPa": 69, "Young's_modulus_in_GPa": 188}, "structure": {"origin_choice": 2, "cell": {"a": 6.865}, "sites": [["Nb", "8a", 0.125, 0.125, 0.125], ["Cr", "16d", 0.5, 0.5, 0.5]], "relaxed_in": "AM05", "starting_structure": "a measured one from the Crystallography Open Database"}, "notes_on_the_results": {"notes": ["Elastic constants in GPa (atoms relaxed under strains of about 2%): C₁₁ = 329, C₁₂ = 206, C₄₄ = 73.5.", "A polycrystal, by Hill's mean: bulk modulus 247 GPa, shear modulus 68.6 GPa, Young's modulus 188 GPa, Poisson's ratio 0.37."]}, "run_times": {"this_calculation": ["The learned potential PET-OMat, finite-difference Hessian to precondition DFT's relaxation, 2 runs (6 atoms): 10 to 12 s each on 4 vCPUs (AMD EPYC).", "VASP, AM05 relaxation in a fixed cell for the elastic constants, 2 runs (6 atoms, 14×14×14 k-mesh): 9.1 min (2 steps) and 13 min (3 steps) on 16 vCPUs (AMD EPYC).", "Together these used 6.0 vCPU-hours."]}}